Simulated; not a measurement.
{"title": "Diffusion of Ir through V₂N, by V vacancies", "series": ["Guests in V₂N, on the V site", "Ir in conducting nitrides, on a metal's site"], "method": "Plane-wave PAW DFT in our DFT code, in a neutral periodic cell of the ideal crystal, of fixed size, at 0 K, with no zero-point energy or spin–orbit coupling. The learned potential PET-MAD-S 1.6 proposed starting structures, and gives none of the values. r²SCAN relaxed them with quicker settings: a 2×2×2 k-mesh, a smearing of 0.2 eV, coarser grids, larger cores for a host's late metals, and plane waves that fade out around 390 eV. r²SCAN's energies are single points at those structures, on a 6×6×6 mesh (interpolated from a coarser one) with that cutoff at 570 eV and a search for lower electronic and magnetic states, and are extrapolated from a smearing of 0.1 eV to none. PBEsol, RPBE and optB86b-vdW gave single points on the coarse mesh, with spin only where r²SCAN has moments and with those structures stretched to each one's own lattice, and take r²SCAN's correction for the mesh.", "search": "The potential found 23 forms and tried 74 paths between them. r²SCAN then made 15 relaxations, screened the saddles that could matter by single points, and made 17 climbing-image elastic bands, from bent starts. No saddle's vibrations were calculated. The search allows one vacancy, within 5.0 Å of the guest, and at most one host atom on a wrong site, so it leaves out clusters of vacancies. This is diffusion through the perfect lattice, while in a real film grain boundaries are often much faster.", "definitions": "The migration barrier is the highest saddle of the lowest path found on which the guest can travel without end, over the defect's lowest form. The pair has to travel as a whole, so the vacancy must also get round the guest, or leave it and come back. A binding energy is positive where the two attract. The activation energies are the highest saddle over the lone guest on its site, with and without the cost of making the vacancy, and hold at low temperature while few guests are paired. But where a vacancy costs less than the binding energy, most guests on these sites are paired in equilibrium, so the one with equilibrium vacancies counts from the pair, and equals the migration barrier. Clusters aren't allowed for. A guest that prefers another sort of site has to pay that difference too. A removed host atom goes to a reservoir at either of two limits. Each is where the host meets that pure element (body-centred cubic V; N₂ gas) or, if that comes first, where the other element's vacancies cost nothing. Each method has its own limits, which are named as in r²SCAN. These are outer bounds, which ignore antisites, the host's other compounds and any that the guest would form. A relaxation volume is by how much the defect would swell the crystal at a fixed shape (which the bulk modulus also assumes), and directions are on the conventional cell's three axes.", "known_errors": "Against measurements, the main method's activation energies with equilibrium vacancies, taken at a pure element's chemical potential or midway between the two and not at these records' narrower limits, were 51% off on average (2.25 eV, and at worst 101% too high, for Mo in MoSi₂) for 10 cases in TiC, ZrC, NbC, NiAl, MoSi₂, TiSi₂, CoSi₂ and TiN, and 9 were too high. That misses our mark for the values. The other functionals erred alike. The cell's size and the search's limits explain a part. The rest, which wasn't tested, is probably that real samples are off stoichiometry, and diffuse by clusters of defects or along boundaries. So diffusion in a real film may be many decades faster. The barrier wasn't checked apart from the other terms. In tests, a final mesh 1.6 times as dense moved 9 barriers by 0.01 eV on average (0.4% of their size, and 0.03 eV at most), and 21 vacancies' formation energies by 0.03 eV on average (1.4% of their size, and 0.13 eV at most). Cells of twice the size moved 14 barriers by 0.09 eV on average (3.0% of their size, and 0.39 eV at most), and 12 vacancies' formation energies by 0.07 eV on average (2.3% of their size, and 0.29 eV at most). VASP in our DFT code's place moved 7 barriers by 0.01 eV on average (0.3% of their size, and 0.02 eV at most), and 4 vacancies' formation energies by 0.01 eV on average (0.3% of their size, and 0.02 eV at most). The search can miss a lower path or form. Of 53 routes that a test searched again, twice as hard and with other potentials, 4 ended with a saddle or a resting form over 0.1 eV lower, and 2 with one that much higher, by up to 23% of the barrier. Binding energies are less sure in proportion. The denser mesh moved 7 of them by 0.03 eV on average (9% of their size, and 0.06 eV at most), and the larger cells moved 10 by 0.04 eV (10%, and 0.14 eV at most).", "host": {"name": "V₂N", "structure": "ε-Fe₂N type, a hexagonal metal with half its octahedral holes filled", "space_group": "P-31m (162)", "r²SCAN lattice constants, Å": [4.876, 4.876, 4.515], "r²SCAN bulk modulus, GPa": 287, "supercell": "108 sites, at least 10.75 Å from their images", "formation energy, eV per atom": {"r²SCAN": -1.1, "PBEsol": -1.12, "RPBE": -0.85, "optB86b-vdW": -1.09}, "r²SCAN mean Bader charges, e": {"V": 0.89, "N": -1.79}, "r²SCAN chemical potentials, in eV from the pure elements'": {"V-rich": {"V": 0.0, "N": -3.29}, "N-rich": {"V": -1.64, "N": 0.0}}}, "values": {"migration barrier, eV": {"r²SCAN": 2.61, "PBEsol": 2.79, "RPBE": 2.54, "optB86b-vdW": 2.65}, "vacancy's formation energy, eV": {"against pure V": {"r²SCAN": 2.77, "PBEsol": 3.0, "RPBE": 2.48, "optB86b-vdW": 2.88}, "V-rich": {"r²SCAN": 2.77, "PBEsol": 3.0, "RPBE": 2.48, "optB86b-vdW": 2.88}, "N-rich": {"r²SCAN": 1.13, "PBEsol": 1.32, "RPBE": 1.21, "optB86b-vdW": 1.24}}, "activation energy with equilibrium vacancies, eV": {"V-rich": {"r²SCAN": 4.86, "PBEsol": 5.28, "RPBE": 4.55, "optB86b-vdW": 5.02}, "N-rich": {"r²SCAN": 3.22, "PBEsol": 3.59, "RPBE": 3.27, "optB86b-vdW": 3.37}}, "binding energy of the lowest pair, eV": {"r²SCAN": 0.52, "PBEsol": 0.51, "RPBE": 0.48, "optB86b-vdW": 0.51}, "activation energy at a fixed concentration of vacancies, eV": {"r²SCAN": 2.09, "PBEsol": 2.28, "RPBE": 2.06, "optB86b-vdW": 2.14}, "r²SCAN binding energy of a pair 4.51 Å apart, partly with the quicker settings, eV": 0.02, "the path's highest hop that moves the guest": {"in which": "the guest moves 2.76 Å", "its top over the lowest pair, eV": {"r²SCAN": 2.03, "PBEsol": 2.26, "RPBE": 1.93, "optB86b-vdW": 2.08}}, "directions": "That barrier is for travel within the (0 0 1) plane or any equivalent. A vacancy that goes further than 5.0 Å from the guest wasn't tried, and might open more directions at that barrier.", "migration barrier in all three dimensions (an upper bound), eV": {"r²SCAN": 3.45, "PBEsol": 3.51, "RPBE": 3.19, "optB86b-vdW": 3.38}, "agreement": "r²SCAN, PBEsol, RPBE and optB86b-vdW put the migration barrier from 2.54 to 2.79 eV, a spread of 10% of r²SCAN's value."}, "rates": {"about": "Each is log₁₀ of a rate in s⁻¹, as ν exp(−E/kT) with that functional's energy. ν is 5.6 THz, the frequency in a sine-shaped well of the limiting hop's r²SCAN height, length and mass. That leaves out the entropy and the number of equivalent hops, which can add two or more decades, and an error of 0.1 eV is 0.75 decades at 400 °C.", "one pair's passages over the highest saddle": {"100 °C": {"r²SCAN": -22.5, "PBEsol": -25.0, "RPBE": -21.5, "optB86b-vdW": -23.1}, "400 °C": {"r²SCAN": -6.8, "PBEsol": -8.2, "RPBE": -6.3, "optB86b-vdW": -7.1}, "800 °C": {"r²SCAN": 0.5, "PBEsol": -0.4, "RPBE": 0.8, "optB86b-vdW": 0.3}}}, "the lowest form, in r²SCAN": {"form": "The guest is on a site of V, 0.04 Å from its centre. Empty site: V (2.8 Å from the guest).", "guest's nearest atoms' distances, Å": {"N": [2.05, 2.05, 2.05]}, "guest's Bader charge, e": -0.48, "guest's Bader volume, Å³": 18.0, "guest's moment, μB": 0.0, "relaxation volume, Å³": -0.8, "atoms around the guest (x y z from it, Å)": "N -0.83 1.44 1.19; N -0.86 -1.45 -1.16; N 1.69 0.02 -1.16; V -2.41 -1.37 0.06; V 2.39 1.41 0.06; V -0.08 -2.79 0.04; V -1.63 -0.01 2.26; V 2.45 -1.32 0.04; V 0.83 1.41 2.26; V 0.90 1.40 -2.26; V -1.66 -0.08 -2.26; V -2.44 1.42 0.05; V -0.01 2.82 0.05; V 0.82 -1.41 2.30; N 1.60 -2.77 1.12; N -3.25 0.00 -1.11; N 1.62 2.81 -1.11"}, "the highest saddle, in r²SCAN": {"on a hop in which": "an atom of V moves 2.73 Å", "that atom's nearest atoms' distances, Å": {"N": [1.93, 2.1, 2.43], "V": [2.29, 2.44]}, "guest's nearest atoms' distances, Å": {"N": [2.02, 2.09, 2.11], "V": [2.63]}, "guest's Bader charge, e": -0.54, "guest's Bader volume, Å³": 18.4, "guest's moment, μB": 0.03, "relaxation volume, Å³": 2.1, "atoms around the guest (x y z from it, Å)": "N -0.85 1.40 1.19; N 1.72 -0.04 -1.19; N -0.79 -1.42 -1.34; V -1.31 -2.25 0.33; V 0.83 1.35 2.25; V 2.41 1.33 0.05; V 0.00 2.77 0.04; V -1.57 -0.06 2.30; V -2.46 1.33 0.01; V 0.79 -1.51 2.24; V 0.87 1.37 -2.30; V -1.67 -0.02 -2.28; V 0.84 -1.39 -2.34; V 2.46 -1.45 0.03; N 1.63 2.74 -1.10; N -3.25 -0.04 -1.13; N 1.65 -2.85 1.13"}, "path": {"about": "Energies here are r²SCAN's with the quicker settings, over form A, which is the lowest with the final ones. These hops can be repeated without end, and each round advances the guest by 2.44 Å along [1 0 0] on average.", "forms": {"A": {"energy, eV": 0.0, "form": "The guest is on a site of V, 0.04 Å from its centre. Empty site: V (2.8 Å from the guest)."}, "B": {"energy, eV": 0.18, "form": "The guest is on a site of V, 0.08 Å from its centre. Empty site: V (2.9 Å from the guest)."}, "C": {"energy, eV": 0.24, "form": "The guest is on a site of V, 0.12 Å from its centre. Empty site: V (2.7 Å from the guest)."}}, "hops": [{"from": "A", "to": "B", "in which": "an atom of V moves 2.85 Å", "top, eV": 2.48}, {"from": "B", "to": "C", "in which": "an atom of V moves 2.73 Å", "top, eV": 2.65}, {"from": "C", "to": "B", "in which": "the guest moves 2.76 Å", "top, eV": 2.06}, {"from": "B", "to": "A", "in which": "an atom of V moves 2.85 Å", "top, eV": 2.48}]}, "run_times": ["r²SCAN relaxation of the perfect supercell, in our DFT code (108 atoms): 55 s on 16 vCPUs (AMD EPYC).", "r²SCAN single points at the full cutoff, on the fine mesh with a search for lower electronic states, and on the coarse mesh, in our DFT code, 13 runs (107 to 108 atoms): 33 to 71 s each on one H100.", "single points in PBEsol, RPBE, optB86b-vdW, in our DFT code, 4 runs (107 to 108 atoms): 10 to 164 s each on one H100.", "relaxations of a reference crystal or molecule in each functional, in our DFT code, 8 runs (1 to 9 atoms): 5 to 78 s each on 8 vCPUs (AMD EPYC, AMD EPYC 9755).", "a search for forms and paths with the learned potential PET-MAD-S 1.6, which only proposes structures (107 atoms): 679 s on 8 vCPUs (AMD EPYC).", "a stretch of the search for the lowest path, which is many r²SCAN relaxations and elastic bands, in our DFT code (107 atoms): 919 s on one H100.", "a search for single sites' forms with the learned potential PET-MAD-S 1.6, which only proposes structures, 2 runs (107 to 108 atoms): 93 to 533 s each on 4 vCPUs (AMD EPYC).", "r²SCAN relaxations of one site, in our DFT code, 2 runs (107 to 108 atoms): 337 to 436 s each on 8 vCPUs (AMD EPYC, AMD EPYC 9755)."]}